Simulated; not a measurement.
{"formula": "RbSrZnF6", "space_group": "Imma", "property": "orbital make-up of the electronic states", "method": {"name": "r²SCAN, with Löwdin's projections of the states", "program": "our DFT code", "known_error": "In our tests on 61 crystals, our DFT code and VASP agreed within 0.05 eV on a centre and 1 point on a share nine times in ten, but another choice of orbitals often changes a share by 10 to 60% of itself, and typically moves a centre by 0.1 eV, or by 0.3 for an early metal's d and 0.7 for a metal's p."}, "notes": ["Our DFT code projects the states on free atoms' orbitals, made orthogonal by Löwdin's method, and our own script averages over energy, so counts and shares are approximate.", "A shell's centre is the mean energy of the middle 80% of its filled states, over all its element's atoms, and its marks are the means around their 10% and 90% points. Its count includes its share of the bonds, so a formally empty shell has one too.", "What a shell has below the lowest energy that is counted, as in the 2s bands of N, O and F, is left out, so its count can be short.", "In our tests against measurement (in arXiv:1505.05245 and arXiv:2007.11150), r²SCAN put the d states of Zn and Cd 1.6 to 3.2 eV too high.", "Energies are from the valence-band top, and states are counted down to −12 eV, or −17 for Rb 4p and Zn 3d. A shell may have gaps between its marks, so its centre is a mean and needn't be a level. Weight in a distant band can pull a mark far out, and the centre too.", "The shares of the highest filled and the lowest empty state are means over any states that are degenerate with them. Those within 0.3 eV can differ, since a flatter band nearby can outweigh that state.", "The rest of the states lies in shells that aren't named, such as most elements' outer s, or in no orbital, as between the atoms. Most metals' empty p shells aren't projected on, so their neighbours' counts and shares take in part of that weight.", "The empty d shell of Sr is projected on for the shares, and not for the counts.", "The d shell of Sr is wide enough to take in part of the neighbours' states, so its weight in the filled states can be too high.", "These states are calculated without spin–orbit coupling, which would split Rb 4p.", "The remaining notes are on the crystal's structure and ground state.", "r²SCAN can choose the wrong magnetic order, or give one to a crystal that really has none."], "caution": "The crystal's structure or ground state is in some doubt; see the notes after the results.", "values": {"filled_shells": {"Rb 4p": {"electrons_per_atom": 6.0, "centre_eV": -6.82, "lower_mark_eV": -6.9, "upper_mark_eV": -6.6}, "Zn 3d": {"electrons_per_atom": 9.7, "centre_eV": -4.63, "lower_mark_eV": -5.6, "upper_mark_eV": -1.8}, "F 2p": {"electrons_per_atom": 5.7, "centre_eV": -1.54, "lower_mark_eV": -3.9, "upper_mark_eV": -0.4}}, "shares_within_0.3_eV_of_the_valence_band_top_percent": {"F 2p": 88, "Zn 3d": 8, "Sr 4d": 1, "the rest": 3}, "shares_within_0.3_eV_of_the_conduction_band_bottom_percent": {"F 2p": 72, "Zn 3d": 26, "the rest": 1}, "shares_of_the_highest_filled_state_percent": {"F 2p": 77, "Zn 3d": 22, "the rest": 1}, "shares_of_the_lowest_empty_state_percent": {"F 2p": 71, "Zn 3d": 27, "Sr 4d": 1, "the rest": 1}}, "structure": {"cell": {"a": 7.675, "b": 7.781, "c": 9.874}, "sites": [["Rb", "4e", 0, 0.25, 0.5918], ["Sr", "4a", 0, 0, 0], ["Zn", "4c", 0.25, 0.25, 0.25], ["F", "4e", 0, 0.25, 0.1723], ["F", "4e", 0, 0.25, 0.8665], ["F", "16j", 0.2099, 0.0794, 0.3804]], "relaxed_in": "r²SCAN", "starting_structure": "a calculated one from the Alexandria database"}, "ground_state": {"method": "r²SCAN", "program": "our DFT code", "energy_above_hull_meV_per_atom": 25, "magnetic_order": "antiferromagnetic"}, "notes_on_the_results": {"notes": ["The highest energy at which Rb 4p holds most of the states is −6.72 eV, and the next band begins 0.60 eV above that.", "The remaining notes are on the crystal's structure and ground state.", "Where a spin is spread over several atoms, as here, the gap in r²SCAN was typically about half of HSE06's in our tests."]}, "run_times": {"this_property": ["Our DFT code, r²SCAN single point with density of states, 2 runs (18 atoms, 6×6×6 k-mesh, 10×10×10 k-mesh for the density of states, spin-polarised): 3.0 to 4.0 min each on 16 vCPUs (Intel Xeon).", "Of these, the runs added for the analysis of the shells (methods run: r²SCAN) used 63 vCPU-minutes.", "Of these, the runs added for the analysis of the band edges (methods run: r²SCAN) used 47 vCPU-minutes.", "A calculation may also rest on runs that weren't added for it."]}}